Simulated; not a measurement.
{"property": "hyperfine couplings of a paramagnetic defect, as ESR and ENDOR would see them", "host": "α-quartz SiO₂", "formula": "SiO2", "defect": "Al on a site of Si next to Ga on a site of Si", "symbol": "Al_Si–Ga_Si", "charge": -1, "spin_S": "1/2", "method": "Every coupling is calculated by DFT, and not measured, in the plane-wave PAW program VASP 6.6.1 (a patched build), with the tensors as in Szász, Hornos, Marsman and Gali (Phys. Rev. B 88, 075202). Each is under its method's name: the screened hybrid HSE06; DD-PBE0, an unscreened hybrid with a share of 1/ε∞ = 0.417 of exact exchange (with ε∞ from r²SCAN in our DFT code); the meta-GGA r²SCAN; or the GGA PBEsol. With less exact exchange a trapped carrier tends to spread further. The cell has 144 sites, on r²SCAN's lattice from our DFT code, with the Γ point alone, a cutoff of 405 eV and the PAW files Al_GW, Ga_d_GW, O and Si_GW. The starting structure and the spin came from an earlier search over sites, shapes and spins, in r²SCAN and HSE06 in our DFT code. HSE06 relaxed it at that spin, aiming at forces under 0.05 eV/Å. Each method was then made self-consistent at that one structure and spin, from HSE06's orbitals. The contact term includes VASP's perturbative term for the core's polarisation at O, which VASP finds with a GGA's potential in every method. It leaves out the frozen core's polarisation at Al, Ga and Si. The calculation is scalar-relativistic, with no spin–orbit coupling, and so has no g shift and no orbital term. It has no vibrations either. Nuclear spins, moments and abundances are from EasySpin's table, after Stone (IAEA INDC(NDS)-0658 and 0650).", "lab_check": "For nuclei other than transition-metal guests' own, the method passed its check against 73 measured couplings of 45 centres: HSE06's median error in a coupling's size was 7%, with 65 within 30%. DD-PBE0's was 7%, r²SCAN's 10% and PBEsol's 19%. HSE06's median error in 16 measured quadrupole couplings' sizes was 8%, and 58 of 71 centres had the point group of their source's model. Signs weren't checked, and many of the measured values were read from abstracts or from others' tables. Another 8 measured centres have no finished calculation.", "known_error": "In tests in HSE06 on a few centres, the largest coupling of the atom with the most spin changed by up to 7% in a cell twice as large (5 centres, in SiC, AlN, Si₃N₄ and HfO₂), by up to 3% with a higher cutoff and finer grids (9 centres), and by under 1% when relaxed further (10). In the first two of those tests, weaker couplings changed by up to 11% and 6%. All of those were at the Γ point. For five more centres in smaller cells of InGaZnO₄, In₂O₃ and ZnO, three of them at a mean-value point, the higher cutoff and finer grids changed none by over 4%. In narrower gaps the spin reaches further, and the errors are larger: for Se⁺ in Si, in PBEsol, 512 sites on a mesh changed the nearest Si's coupling by about 20%, and a weaker one by over a factor of two. Each PAW file was tested on a few small radicals or free ions, against all-electron X2C in PySCF in the same functional, with the coupling's operator by our own code. Each isotope below has VASP's error in a for the worst test with s-like spin, and for the worst with pure p or d spin, whose a comes from polarisation alone, where there was such a test. Those errors are percentages of the all-electron HSE06 value, and a positive one lies on the side away from zero. With p or d spin, much of r²SCAN's and PBEsol's difference from HSE06 in a is this error in the core's treatment, so b and the atoms' spins compare the functionals more fairly. The field gradients weren't tested in that way. Quadrupole couplings of B, Zn, Ga, Ge and In may be somewhat off. Searching 61 defects again, with three times the random moves, found a lower state at 7 of their 183 stable charges (4%).", "definitions": "Couplings are for H = S·A·I, with the state's whole spin S, and include the sign of the isotope's magnetic moment. The isotropic part a is the contact term. The axial part b is half of the dipolar principal value of largest size, so an axial tensor has a + 2b along its axis and a − b across it. At g = 2, 28.0 MHz splits a line by 1 mT. Vzz is the electric field gradient's principal value of largest size, and η is |Vxx − Vyy|/|Vzz|. In the methods other than HSE06, b and Vzz are from the principal values whose axes lie nearest to HSE06's. An atom's spin is the net spin, in electrons, of all the space that is nearer to it than to any other atom, so a vacancy's is shared among its neighbours. The parts by angular momentum are those within its PAW sphere, which misses much of a diffuse orbital and can take in some of a neighbour's. Places are in Å from the defect's middle. They and the axes are in the Cartesian frame of the primitive cell below. A small v is a vacancy.", "notes": ["The quadrupole coupling of Al may be somewhat too small, through its PAW file."], "structure_in_HSE06": {"in_words": "One Al lies on a 4-fold site of Si, with 4 O at 1.70 to 1.82 Å. One Ga lies on a 4-fold site of Si, with 4 O at 1.78 to 1.90 Å. Those two atoms are 3.36 Å apart.", "atoms_as_element_x_y_z_spin": ["Al 1.35 -0.23 0.97 -0.01", "Ga -1.35 0.23 -0.97 -0.01", "O 0.55 -1.65 1.45 0.00", "O 2.86 -0.47 0.22 0.02", "O 1.27 1.00 2.16 0.03", "O -1.22 -0.96 -2.29 0.02", "O -1.87 1.83 -1.54 0.00", "O -2.27 -0.39 0.43 0.00", "O 0.42 0.57 -0.38 0.92"]}, "spin_on_all_atoms_by_element": {"HSE06": {"Al": -0.01, "Ga": -0.01, "O": 1.01, "Si": 0.0}, "DD-PBE0": {"Al": -0.01, "Ga": -0.01, "O": 1.01, "Si": 0.0}, "r²SCAN": {"Al": -0.01, "Ga": -0.01, "O": 1.01, "Si": 0.0}, "PBEsol": {"Al": -0.01, "Ga": -0.01, "O": 1.01, "Si": 0.0}}, "isotopes": {"⁶⁹Ga": {"I": "3/2", "γ/2π_MHz/T": 10.248, "Q_barn": 0.171, "natural_abundance_percent": 60.108, "tests_on_radicals": {"with s-like spin": {"all_electron_a_in_HSE06_MHz": 1783, "VASP's_error_percent": {"HSE06": -1, "r²SCAN": -3, "PBEsol": 0}}, "with pure p spin": {"all_electron_a_in_HSE06_MHz": -310, "VASP's_error_percent": {"HSE06": 22, "r²SCAN": 31, "PBEsol": 5}}, "VASP's_error_in_b_in_HSE06_percent": -2}}, "²⁷Al": {"I": "5/2", "γ/2π_MHz/T": 11.103, "Q_barn": 0.1466, "natural_abundance_percent": 100.0, "tests_on_radicals": {"with s-like spin": {"all_electron_a_in_HSE06_MHz": 640, "VASP's_error_percent": {"HSE06": -1, "r²SCAN": -5, "PBEsol": 0}}, "with pure p spin": {"all_electron_a_in_HSE06_MHz": -118, "VASP's_error_percent": {"HSE06": 4, "r²SCAN": 11, "PBEsol": -4}}, "VASP's_error_in_b_in_HSE06_percent": 0}}, "¹⁷O": {"I": "5/2", "γ/2π_MHz/T": -5.774, "Q_barn": -0.0256, "natural_abundance_percent": 0.038, "tests_on_radicals": {"with s-like spin": {"all_electron_a_in_HSE06_MHz": -275, "VASP's_error_percent": {"HSE06": 3, "r²SCAN": 15, "PBEsol": 6}}, "with pure p spin": {"all_electron_a_in_HSE06_MHz": -58.8, "VASP's_error_percent": {"HSE06": 5, "r²SCAN": 69, "PBEsol": 19}}, "VASP's_error_in_b_in_HSE06_percent": 2}}, "²⁹Si": {"I": "1/2", "γ/2π_MHz/T": -8.465, "natural_abundance_percent": 4.6832, "tests_on_radicals": {"with s-like spin": {"all_electron_a_in_HSE06_MHz": -416, "VASP's_error_percent": {"HSE06": 1, "r²SCAN": -5, "PBEsol": 2}}, "with pure p spin": {"all_electron_a_in_HSE06_MHz": -145, "VASP's_error_percent": {"HSE06": 3, "r²SCAN": -15, "PBEsol": 8}}, "VASP's_error_in_b_in_HSE06_percent": -1}}}, "about_the_shells": "No symmetry was imposed on the runs. The approximate point group has those of the crystal's operations that keep the nearby atoms within 0.07 Å (0.2 Å in a flexible network, if its bonds match), and the main spins and their couplings within 15%, in HSE06 or on a mesh if one was run. Spins and tensors are averaged over it, since the supercell and its k-point often have less symmetry than the defect. Where they split like nuclei by more than that, the group found is too low. A shell is the nuclei of one element that lie about as far from the defect's middle and whose principal values match within about 5% of the largest, by symmetry or by chance. Its values are their mean, and its place, neighbours and axis are those of one of them. Only the defect's own atoms, those with the most spin and the most strongly coupled are given, and none that lies nearly as close to the defect's image in the next cell. The values are for one frozen structure, whose spin can be gathered on fewer atoms than ESR finds. A real centre that hops or tunnels between like distortions shows their average, and one on another of the host's sites may differ.", "approximate_point_group": "C1", "shells": [{"nucleus": "⁶⁹Ga", "count": 1, "role": "the defect's own", "place_Å": "-1.35 0.23 -0.97", "from_the_nearest_atom_with_the_most_spin_Å": 1.9, "neighbours": "4 O at 1.78 to 1.90 Å", "spin_on_each_atom": {"HSE06": -0.005, "DD-PBE0": -0.005, "r²SCAN": -0.007, "PBEsol": -0.005}, "spin_in_its_sphere_in_HSE06": {"s": -0.005, "p": -0.01, "d": 0.005}, "isotropic_a_MHz": {"HSE06": -77.6, "DD-PBE0": -77.6, "r²SCAN": -83.7, "PBEsol": -78.2}, "axial_b_MHz": {"HSE06": 1.72, "DD-PBE0": 1.8, "r²SCAN": 1.88, "PBEsol": 1.85}, "principal_values_in_HSE06_MHz": [-80.2, -78.4, -74.1], "axis_of_b_in_HSE06": "0.01 0.74 0.68", "quadrupole_coupling_eQVzz/h_MHz": {"HSE06": 32.9, "DD-PBE0": 34.6, "r²SCAN": 30.0, "PBEsol": 26.2}, "η_in_HSE06": 0.11}, {"nucleus": "²⁷Al", "count": 1, "role": "the defect's own", "place_Å": "1.35 -0.23 0.97", "from_the_nearest_atom_with_the_most_spin_Å": 1.82, "neighbours": "4 O at 1.70 to 1.82 Å", "spin_on_each_atom": {"HSE06": -0.006, "DD-PBE0": -0.005, "r²SCAN": -0.009, "PBEsol": -0.008}, "spin_in_its_sphere_in_HSE06": {"s": -0.003, "p": -0.006, "d": -0.001}, "isotropic_a_MHz": {"HSE06": -24.7, "DD-PBE0": -25.0, "r²SCAN": -26.8, "PBEsol": -25.9}, "axial_b_MHz": {"HSE06": 1.25, "DD-PBE0": 1.21, "r²SCAN": 1.01, "PBEsol": 0.88}, "principal_values_in_HSE06_MHz": [-26.1, -25.9, -22.3], "axis_of_b_in_HSE06": "0.49 -0.44 0.75", "quadrupole_coupling_eQVzz/h_MHz": {"HSE06": 11.9, "DD-PBE0": 12.4, "r²SCAN": 11.0, "PBEsol": 10.2}, "η_in_HSE06": 0.29}, {"nucleus": "¹⁷O", "count": 1, "role": "the one with the most spin in HSE06", "place_Å": "0.42 0.57 -0.38", "neighbours": "1 Al at 1.82 Å and 1 Ga at 1.90 Å", "spin_on_each_atom": {"HSE06": 0.921, "DD-PBE0": 0.958, "r²SCAN": 0.861, "PBEsol": 0.729}, "spin_in_its_sphere_in_HSE06": {"s": 0.013, "p": 0.717}, "isotropic_a_MHz": {"HSE06": -47.6, "DD-PBE0": -59.7, "r²SCAN": -98.4, "PBEsol": -24.4}, "core's_part_of_a_in_HSE06_MHz": 113, "axial_b_MHz": {"HSE06": -134, "DD-PBE0": -138, "r²SCAN": -127, "PBEsol": -106}, "principal_values_in_HSE06_MHz": [-316, 87.8, 85.6], "axis_of_b_in_HSE06": "-0.32 0.69 0.65", "quadrupole_coupling_eQVzz/h_MHz": {"HSE06": -15.2, "DD-PBE0": -15.8, "r²SCAN": -14.1, "PBEsol": -11.1}, "η_in_HSE06": 0.38}, {"nucleus": "¹⁷O", "count": 1, "place_Å": "1.27 1.00 2.16", "from_the_nearest_atom_with_the_most_spin_Å": 2.71, "neighbours": "1 Si at 1.58 Å and 1 Al at 1.71 Å", "spin_on_each_atom": {"HSE06": 0.034, "DD-PBE0": 0.02, "r²SCAN": 0.057, "PBEsol": 0.092}, "spin_in_its_sphere_in_HSE06": {"s": 0.001, "p": 0.031}, "isotropic_a_MHz": {"HSE06": -8.58, "DD-PBE0": -8.36, "r²SCAN": -12.2, "PBEsol": -6.98}, "core's_part_of_a_in_HSE06_MHz": 5.06, "axial_b_MHz": {"HSE06": -6.43, "DD-PBE0": -4.08, "r²SCAN": -10.1, "PBEsol": -14.7}, "principal_values_in_HSE06_MHz": [-21.4, -2.26, -2.04], "axis_of_b_in_HSE06": "0.48 -0.30 0.82", "quadrupole_coupling_eQVzz/h_MHz": {"HSE06": -3.5, "DD-PBE0": -3.68, "r²SCAN": -3.06, "PBEsol": -2.79}, "η_in_HSE06": 0.11}, {"nucleus": "¹⁷O", "count": 1, "place_Å": "2.86 -0.47 0.22", "from_the_nearest_atom_with_the_most_spin_Å": 2.71, "neighbours": "1 Si at 1.58 Å and 1 Al at 1.70 Å", "spin_on_each_atom": {"HSE06": 0.023, "DD-PBE0": 0.013, "r²SCAN": 0.037, "PBEsol": 0.062}, "spin_in_its_sphere_in_HSE06": {"p": 0.021}, "isotropic_a_MHz": {"HSE06": -1.24, "DD-PBE0": -1.59, "r²SCAN": -3.18, "PBEsol": -0.92}, "core's_part_of_a_in_HSE06_MHz": 3.48, "axial_b_MHz": {"HSE06": -4.45, "DD-PBE0": -2.95, "r²SCAN": -6.8, "PBEsol": -10.0}, "principal_values_in_HSE06_MHz": [-10.1, 3.33, 3.09], "axis_of_b_in_HSE06": "0.81 -0.03 0.59", "quadrupole_coupling_eQVzz/h_MHz": {"HSE06": -3.61, "DD-PBE0": -3.75, "r²SCAN": -3.25, "PBEsol": -3.11}, "η_in_HSE06": 0.29}, {"nucleus": "²⁹Si", "count": 1, "place_Å": "2.20 2.15 2.72", "from_the_nearest_atom_with_the_most_spin_Å": 3.91, "neighbours": "4 O at 1.58 to 1.62 Å", "spin_on_each_atom": {"HSE06": 0.001, "DD-PBE0": 0.0, "r²SCAN": 0.0, "PBEsol": 0.001}, "spin_in_its_sphere_in_HSE06": {"d": 0.001}, "isotropic_a_MHz": {"HSE06": 1.16, "DD-PBE0": 0.6, "r²SCAN": 2.67, "PBEsol": 4.3}, "axial_b_MHz": {"HSE06": -0.32, "DD-PBE0": -0.28, "r²SCAN": -0.36, "PBEsol": -0.43}, "principal_values_in_HSE06_MHz": [1.62, 1.34, 0.52], "axis_of_b_in_HSE06": "0.50 0.73 0.46"}, {"nucleus": "²⁹Si", "count": 1, "place_Å": "3.74 0.13 -0.95", "from_the_nearest_atom_with_the_most_spin_Å": 3.4, "neighbours": "4 O at 1.58 to 1.62 Å", "spin_on_each_atom": {"HSE06": 0.0, "DD-PBE0": 0.0, "r²SCAN": 0.0, "PBEsol": 0.0}, "isotropic_a_MHz": {"HSE06": 0.97, "DD-PBE0": 0.74, "r²SCAN": 1.64, "PBEsol": 2.17}, "axial_b_MHz": {"HSE06": -0.38, "DD-PBE0": -0.38, "r²SCAN": -0.37, "PBEsol": -0.35}, "principal_values_in_HSE06_MHz": [1.39, 1.31, 0.21], "axis_of_b_in_HSE06": "0.98 -0.09 -0.17"}, {"nucleus": "²⁹Si", "count": 1, "place_Å": "-0.27 -2.12 -2.78", "from_the_nearest_atom_with_the_most_spin_Å": 3.67, "neighbours": "4 O at 1.58 to 1.63 Å", "spin_on_each_atom": {"HSE06": 0.0, "DD-PBE0": 0.0, "r²SCAN": 0.0, "PBEsol": 0.0}, "isotropic_a_MHz": {"HSE06": 0.98, "DD-PBE0": 0.77, "r²SCAN": 1.62, "PBEsol": 2.26}, "axial_b_MHz": {"HSE06": -0.28, "DD-PBE0": -0.29, "r²SCAN": -0.28, "PBEsol": -0.3}, "principal_values_in_HSE06_MHz": [1.36, 1.18, 0.41], "axis_of_b_in_HSE06": "0.22 0.72 0.66"}], "agreement_between_methods": {"about": "Each is against HSE06. The overlap is 1 − Σ|s − s′|/Σ(|s| + |s′|) over all atoms, and is 1 where their spins are the same. The counts and the mean are over the shells above that have a principal value of 5 MHz or more in HSE06, and the mean is of the changes' sizes, in the principal value whose axis lies nearest to that of HSE06's largest.", "DD-PBE0": {"overlap_of_the_atoms'_spins": 0.96, "shells_with_the_same_sign_of_a": "5 of 5", "same_strongest_shell": true, "mean_change_in_the_largest_principal_value_percent": 11}, "r²SCAN": {"overlap_of_the_atoms'_spins": 0.94, "shells_with_the_same_sign_of_a": "5 of 5", "same_strongest_shell": true, "mean_change_in_the_largest_principal_value_percent": 29}, "PBEsol": {"overlap_of_the_atoms'_spins": 0.81, "shells_with_the_same_sign_of_a": "5 of 5", "same_strongest_shell": true, "mean_change_in_the_largest_principal_value_percent": 41}}, "host_crystal": {"space_group": "P3_221", "primitive_cell_Å": ["4.9192 0.0000 0.0000", "-2.4596 4.2602 0.0000", "0.0000 0.0000 5.4160"], "supercell_matrix": [[-2, 1, 0], [-2, -3, 0], [2, 1, 2]], "nearest_image_Å": 13}, "run_times": ["a rough start in PBEsol or PBEsol+U, an HSE06 relaxation, and the couplings in HSE06 and then in the three other methods, in VASP (144 atoms): 5,234 s on 16 vCPUs (Intel Xeon)."]}